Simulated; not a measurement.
{"formula": "YCu2As2O4Se2", "space_group": "C2/m", "property": "orbital make-up of the electronic states", "method": {"name": "r²SCAN, with Löwdin's projections of the states", "program": "our DFT code", "known_error": "In our tests on 61 crystals, our DFT code and VASP agreed within 0.05 eV on a centre and 1 point on a share nine times in ten, but another choice of orbitals often changes a share by 10 to 60% of itself, and typically moves a centre by 0.1 eV, or by 0.3 for an early metal's d and 0.7 for a metal's p."}, "notes": ["Our DFT code projects the states on free atoms' orbitals, made orthogonal by Löwdin's method, and our own script averages over energy, so counts and shares are approximate.", "A shell's centre is the mean energy of the middle 80% of its filled states, over all its element's atoms, and its marks are the means around their 10% and 90% points. Its count includes its share of the bonds, so a formally empty shell has one too.", "What a shell has below the lowest energy that is counted, as in the 2s bands of N, O and F, is left out, so its count can be short.", "Energies are from the Fermi level, and states are counted down to −12 eV, or −17 for As 4s. A shell may have gaps between its marks, so its centre is a mean and needn't be a level. Weight in a distant band can pull a mark far out, and the centre too.", "Densities of states are of both spins, and are converged to about 5%, except beside narrow peaks and in dips. Those at the Fermi level are averaged over about 0.1 eV, so beside a steep edge they take in its tail.", "The rest of the states lies in shells that aren't named, such as most elements' outer s, or in no orbital, as between the atoms. Most metals' empty p shells aren't projected on, so their neighbours' counts and shares take in part of that weight.", "The d shell of Y is wide enough to take in part of the neighbours' states, so its weight in the filled states and at the Fermi level can be too high.", "These states are calculated without spin–orbit coupling, which would split Se 4p."], "structure": {"cell": {"a": 5.613, "b": 5.532, "c": 11.828, "beta": 98.27}, "sites": [["Y", "2a", 0, 0, 0], ["Cu", "4h", 0, 0.2633, 0.5], ["As", "4i", 0.4742, 0, 0.1962], ["O", "8j", 0.1752, 0.2725, 0.8873], ["Se", "4i", 0.2046, 0, 0.3773]], "relaxed_in": "r²SCAN", "starting_structure": "a calculated one from the Alexandria database"}, "values": {"filled_shells": {"Y 4d": {"electrons_per_atom": 1.1, "centre_eV": -4.71, "lower_mark_eV": -7.3, "upper_mark_eV": -2.6}, "Cu 3d": {"electrons_per_atom": 9.7, "centre_eV": -2.42, "lower_mark_eV": -3.9, "upper_mark_eV": -0.9}, "As 4s": {"electrons_per_atom": 1.4, "centre_eV": -8.35, "lower_mark_eV": -10.5, "upper_mark_eV": -2.1}, "As 4p": {"electrons_per_atom": 1.8, "centre_eV": -4.78, "lower_mark_eV": -6.3, "upper_mark_eV": -1.6}, "O 2p": {"electrons_per_atom": 4.9, "centre_eV": -4.08, "lower_mark_eV": -7.1, "upper_mark_eV": -2.2}, "Se 4p": {"electrons_per_atom": 4.7, "centre_eV": -3.29, "lower_mark_eV": -5.7, "upper_mark_eV": -0.5}}, "states_at_the_fermi_level_per_eV_per_atom": 0.23, "mean_states_per_eV_per_atom_in_ranges_from_the_fermi_level": {"−1.5 to 0 eV": 0.42, "−0.3 to 0 eV": 0.25, "0 to 0.3 eV": 0.23, "0 to 1.5 eV": 0.066}, "shares_at_the_fermi_level_percent": {"Se 4p": 54, "Cu 3d": 36, "As 4p": 3, "O 2p": 3, "As 4s": 1, "the rest": 3}, "states_at_the_fermi_level_per_eV_per_atom_of_its_element": {"Y 4d": 0.005, "Cu 3d": 0.46, "As 4s": 0.014, "As 4p": 0.042, "O 2p": 0.017, "Se 4p": 0.68}}, "ground_state": {"method": "r²SCAN", "program": "our DFT code", "energy_above_hull_meV_per_atom": 82, "magnetic_order": "none"}, "notes_on_the_results": {"notes": ["Within 1.5 eV of the Fermi level the density of states, per eV and atom and averaged over about 0.1 eV, is highest (0.77) at −0.60 eV. It stays above half of that from −1.28 to −0.38 eV. Unaveraged, it is under 0.002, as in a gap or a very light band, from about +0.53 to +1.28 eV.", "The remaining notes are on the crystal's structure and ground state.", "The ground state's Fermi level lies about 0.5 eV below a gap of about 0.7 eV, with 1 hole between them for every 11 atoms."]}, "run_times": {"this_property": ["Our DFT code, r²SCAN single point with density of states (11 atoms, 243 k-points, 1,734-point k-mesh for the density of states): 57 s on 16 vCPUs (Intel Xeon)."]}}